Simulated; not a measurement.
{"formula": "Rb2LiDyBr6", "space_group": "Fm-3m", "property": "surface energy and band edges", "of": {"face": "(1 0 0)", "termination": "half a plane of Rb2Br2, with LiDyBr4 at 2.73 Å beneath it as cut"}, "method": {"name": "r²SCAN+rVV10 on a slab, with HSE06 for the band edges that are marked so", "program": "our DFT code", "known_error": "In our tests on ten faces, ionisation energies were on average 0.4 eV off in HSE06 and 0.8 in r²SCAN, and up to 1.1 and 1.7 too low (MgO), and seven faces' affinities 0.3 and 0.4 eV off on average, and up to 0.9 and 1.2; the surface energy is untested."}, "notes": ["The cut leaves half of one plane on each side, and a face that ends in a whole plane can have very different values.", "The cut breaks 20.4 Rb–Br (3.84 Å) and 3.4 Li–Br (2.67 Å) bonds per nm², for the two new faces together.", "The band edges leave out the 4f levels of Dy, which may really lie in the gap and set the ionisation energy or the affinity.", "The slab is bare and stoichiometric. A learned potential (PET-OMat) chose its cut and starting positions, from which r²SCAN+rVV10 relaxed it, with its middle held. A reconstruction may have been missed.", "The remaining notes are on the crystal's structure and ground state.", "Dy is calculated as trivalent, with its 4f electrons held in the core, so their moment and levels are left out. Its PAW file is pslibrary's, regenerated with an added f projector that was set by agreement with VASP.", "The gap in r²SCAN+rVV10 is usually too narrow, but the 4f levels that are left out, above all Pr's and Tb's, can really lie inside a wide gap, and make the real one narrower still."], "structure": {"cell": {"a": 10.848}, "sites": [["Rb", "8c", 0.25, 0.25, 0.25], ["Li", "4a", 0, 0, 0], ["Dy", "4b", 0.5, 0.5, 0.5], ["Br", "24e", 0.246, 0, 0]], "relaxed_in": "r²SCAN+rVV10", "starting_structure": "a measured one from the Crystallography Open Database", "slab": {"atoms": 40, "thickness_A": 21.7, "surface_cell": {"a": 7.67, "b": 7.67, "gamma": 90.0}}}, "values": {"surface_energy_J_per_m2": 0.27, "ionisation_energy_eV": 6.19, "electron_affinity_eV": 1.54, "ionisation_energy_hse06_eV": 6.66, "electron_affinity_hse06_eV": 1.29, "gap_at_face_eV": 4.65, "tensile_surface_stress_averaged_over_directions_N_per_m": 0.2, "outer_atoms_move_out_from_slab_middle_A": {"Rb": -0.5, "Br": 0.12}}, "ground_state": {"method": "r²SCAN+rVV10", "program": "our DFT code", "energy_above_hull_meV_per_atom": 11, "magnetic_order_without_4f_moments": "none"}, "notes_on_the_results": {"notes": ["The remaining notes are on the crystal's structure and ground state.", "The crystal's relaxation began in space group I4/mmm with 10 atoms in the primitive cell, and ended within 0.03 Å of the higher symmetry of space group Fm-3m."]}, "run_times": {"this_property": ["The learned potential PET-OMat, first guess at the structure, which DFT may not use (10 atoms): 6 s on 4 vCPUs (AMD EPYC).", "The learned potential PET-OMat, screening and relaxations of candidate slabs, 3 runs (at most 128 atoms): from 61 s (1 face) to 6.1 min (8 faces) on 16 vCPUs (AMD EPYC), summing to 8.3 min.", "Our DFT code, r²SCAN+rVV10 relaxation in a fixed cell, 6 runs (cell with vacuum): from 20 s (30 atoms, 9 k-points, 5 steps) to 50 s (60 atoms, 6 k-points, 8 steps) on 16 vCPUs (AMD EPYC), summing to 3.3 min.", "Our DFT code, r²SCAN+rVV10 single point, 6 runs (cell with vacuum): from 13 s (30 atoms, 9 k-points) to 23 s (60 atoms, 6 k-points) on 16 vCPUs (AMD EPYC), summing to 1.7 min.", "Our DFT code, r²SCAN+rVV10 single point, 5 runs: from 7 s (10 atoms, 42 k-points) to 39 s (30 atoms, 4 k-points, cell with vacuum) on 4 vCPUs, summing to 1.9 min.", "Our DFT code, r²SCAN+rVV10 single point with band energies, 3 runs (cell with vacuum): from 36 s (40 atoms, 9 k-points, bands at 16 k-points) to 62 s (50 atoms, 6 k-points, bands at 14 k-points) on 16 vCPUs (AMD EPYC), summing to 2.5 min.", "Our DFT code, r²SCAN+rVV10 single point with band energies, 2 runs (10 atoms, bands at 1 k-point): 7 s (3×3×3 k-mesh) and 8 s (16 k-points) on 4 vCPUs (AMD EPYC).", "Our DFT code, HSE06 single point, 3 runs: from 14 s (10 atoms, 16 k-points) to 6.2 min (30 atoms, 4 k-points, cell with vacuum) on 16 vCPUs (AMD EPYC), summing to 13 min.", "Together these used 7.8 vCPU-hours.", "These runs were for 3 cuts of its faces together."]}}